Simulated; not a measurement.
{"material": "amorphous SiO₂/largely crystalline HfO₂ with an oxide layer of C, at 3.6×10¹⁴ cations/cm²", "family": "thinner and thicker dipole layers between amorphous silica and largely crystalline hafnia", "design": {"dopant": "C", "codopant": null, "share": 50, "cations": 4}, "added_cations_1e14_per_cm2": {"C": 3.63}, "method": "Learned potentials made this structure. NEP89 quenched the two films, and PET-MAD relaxed them, and then, with every mass set to 25 u, melted the middle of the stack at 5000 K, held it at 3200 K for 4.5 ps, cooled it to 1400 K in 9 ps and then to 100 K, and relaxed it. r²SCAN at 500 eV (PAW, Γ point, dipole correction) then relaxed it for up to 12 steps, towards 0.12 eV/Å. Atoms tagged 0 stayed where the potentials put them, and those tagged 2 moved as one body. The undoped stacks' and crystalline oxides' values were calculated beforehand in the DFT code, with the same PAW files. A threshold shift is the vacuum step of a blank, which is the same stack with a layer of HfO₂, less this stack's. In trials with C alone, at eight cations a cell, no chain of bonds joined the silica to the hafnia in 12 of 16 cells. The shift of such a cell is that of two separate faces with the oxide between them, and not of a bonded gate stack. About half of the carbon was free CO₂. The blank's layer has as many cations as this one. What HSE06 adds to the blank is taken from a blank with eight. No cell was tested for whether bonds still join the silica to the hafnia.", "check_against_measurements": "At this dose the method failed its check. With La, Al and Y, mean shifts from the blank were 0.165 V off, where predicting no shift gives 0.166, though the three came out in the measured order. From the stack with no layer, which wasn't the check's zero, they were 0.05 V off. The measured values were interpolated or scaled from other doses, and the other elements and quantities are unchecked at this one. No measured shift was compared for C.", "limits": "There is no silicon channel, gate metal or fixed charge, and the layer was put at the interface by hand. The potentials have no explicit long-range electrostatics. PET-MAD's energies favour large dipoles more than r²SCAN's do, so it probably exaggerates differences between layers. The slab's free faces can set its gap. The melt's height is fixed by an assumed volume for each oxide, which the added thickness mostly repeats.", "note": "This is one small glass. Its step scatters from glass to glass by 0.6 to 1.2 V, depending on the layer, so only the mean of many is a prediction. A state's shares are as the DFT code divides it among the atoms, and another division would give other shares.", "zero_of_the_shifts": "The blank only adds HfO₂ to HfO₂, which should shift nothing, yet its vacuum step lies 0.21 ± 0.05 V from that of the stack with no layer, for an unknown cause. So the zero of these shifts is unsure by about that much, and those from the blank were mostly more negative than the measured ones.", "r2SCAN": {"vacuum_step_hafnia_less_silica_eV": -2.12, "slab_gap_eV": 4.371, "highest_filled_state_shares": {"Si": 0.04, "O": 0.96, "Hf": 0.0, "C": 0.0}, "lowest_empty_state_shares": {"Si": 0.0, "O": 0.41, "Hf": 0.59, "C": 0.0}, "threshold_shift_V": -0.095, "largest_force_left_eV_per_angstrom": 0.108, "dopants": {"C": {"effective_coordination_number": 2.14, "oxygen_bond_angstrom": 1.187, "share_of_its_oxygens_on_Si": 0.0, "share_of_its_oxygens_on_Hf": 0.33}}, "Si_O_Si_bridges": 45, "oxygens_on_one_Si": 6, "O_O_bonds": 0}, "structure_from_the_learned_potentials": {"cell_angstrom": [10.5, 10.5, 29.0], "elements": "Si O Si Si Si O O Si O O Si O O O O O Si O Si O O O O Si O Si Si O O O O Si O O O Si Si Si O O O Si Si Si Si O Si O O O O O O Si O O Si O O O O O O O O O Si O O Si O O Hf Hf O O O O Hf O Hf O O O O O O O Hf O O O O Hf Hf O O O Hf Hf O O Hf Hf O O O Hf O O O O O O O Hf Hf O Hf O O O O O O O O Hf O Hf O Hf Hf O O Hf O Hf O Hf O Hf Hf O C C C O C O O O O O O O", "tags": "000101000001100001110101011000110100001110110110101011000011010011101011212221211122111211212222122122212211221122212211112211121211211221221111111111111111", "positions_angstrom": [[4.517, 4.554, 6.475], [3.075, 4.313, 7.168], [4.161, 9.939, 6.492], [9.104, 9.056, 13.044], [8.043, 7.101, 6.557], [4.178, 0.538, 10.55], [4.951, 3.144, 5.818], [3.866, 0.668, 8.973], [1.1, 3.578, 8.835], [8.564, 9.489, 8.923], [5.426, 1.963, 6.835], [10.183, 0.415, 10.713], [10.412, 2.249, 12.749], [9.339, 2.092, 8.563], [1.422, 2.11, 6.727], [8.844, 5.83, 5.961], [1.598, 0.598, 7.308], [7.717, 9.565, 16.45], [3.556, 1.034, 11.971], [8.752, 8.889, 11.46], [9.036, 8.365, 6.619], [3.778, 9.758, 15.856], [6.899, 2.22, 7.401], [0.16, 6.503, 13.318], [2.257, 0.732, 8.786], [3.779, 6.412, 10.514], [9.634, 9.445, 10.223], [7.51, 6.721, 8.055], [4.508, 1.939, 8.189], [8.569, 0.456, 6.666], [2.3, 6.292, 9.702], [1.656, 7.516, 10.647], [5.689, 4.797, 7.582], [3.814, 5.287, 11.698], [2.621, 10.382, 6.272], [6.006, 6.187, 8.354], [9.541, 4.578, 6.676], [8.461, 1.982, 7.182], [7.878, 9.719, 13.835], [5.274, 6.223, 9.842], [0.516, 8.51, 9.999], [9.264, 9.726, 7.456], [3.026, 3.996, 12.274], [7.496, 0.05, 15.178], [1.624, 3.633, 7.282], [1.955, 0.786, 12.004], [0.362, 0.772, 12.163], [5.227, 0.574, 6.02], [5.846, 5.183, 15.604], [0.638, 4.596, 6.417], [1.588, 3.906, 11.524], [5.017, 7.252, 7.633], [3.245, 7.915, 11.061], [4.355, 0.438, 14.886], [9.304, 4.631, 8.31], [4.519, 5.859, 5.484], [5.155, 7.275, 6.006], [0.322, 10.137, 7.501], [9.423, 7.546, 13.544], [4.168, 0.27, 13.26], [6.736, 7.377, 5.623], [3.668, 1.836, 15.311], [4.384, 8.617, 5.585], [4.37, 9.854, 8.131], [7.97, 6.049, 10.985], [9.655, 3.66, 10.738], [0.085, 3.735, 12.062], [8.979, 3.137, 6.16], [5.952, 0.504, 15.129], [10.008, 3.449, 9.195], [3.873, 2.636, 11.996], [0.963, 6.942, 11.991], [3.752, 2.96, 21.996], [2.084, 6.796, 19.434], [8.996, 1.549, 21.511], [3.754, 1.588, 23.47], [2.005, 4.078, 21.694], [0.68, 1.546, 15.631], [0.254, 2.963, 21.992], [7.239, 2.891, 19.96], [5.696, 1.722, 19.304], [2.862, 4.809, 16.506], [5.501, 1.549, 21.51], [3.75, 6.847, 23.441], [10.182, 1.171, 17.542], [1.023, 6.598, 14.666], [7.496, 0.612, 18.919], [2.007, 9.334, 21.682], [5.699, 6.713, 19.377], [3.744, 2.569, 19.821], [7.253, 4.408, 23.515], [7.407, 5.81, 19.057], [3.749, 4.405, 23.516], [0.256, 8.218, 21.962], [5.501, 5.556, 23.08], [9.001, 4.075, 21.7], [5.057, 10.484, 18.411], [3.759, 9.644, 23.5], [9.006, 0.293, 23.088], [3.751, 3.932, 18.08], [5.501, 4.076, 21.704], [0.255, 4.408, 23.509], [7.256, 8.214, 21.966], [2.208, 3.137, 15.506], [0.252, 6.848, 23.434], [5.498, 6.803, 21.488], [2.271, 2.602, 17.677], [9.438, 6.203, 19.091], [5.51, 9.332, 21.685], [2.005, 6.807, 21.484], [0.848, 5.329, 18.745], [10.138, 4.955, 13.039], [7.25, 1.59, 23.472], [0.257, 9.645, 23.5], [0.255, 1.589, 23.461], [8.91, 2.003, 19.286], [3.757, 8.215, 21.964], [7.25, 6.848, 23.443], [9.465, 2.776, 16.187], [3.717, 8.066, 19.814], [3.924, 5.524, 19.243], [8.85, 3.406, 17.911], [8.997, 6.804, 21.485], [7.259, 9.644, 23.506], [7.072, 8.289, 19.784], [0.367, 4.16, 15.837], [0.24, 7.661, 19.818], [2.004, 5.556, 23.073], [5.436, 3.015, 17.845], [7.25, 2.961, 21.997], [0.269, 2.494, 19.905], [6.748, 9.387, 18.132], [9.002, 5.555, 23.075], [9.704, 6.656, 17.245], [5.348, 7.908, 17.752], [5.508, 0.293, 23.089], [2.009, 1.551, 21.509], [0.982, 6.036, 16.533], [9.005, 9.333, 21.683], [2.008, 0.294, 23.086], [2.244, 7.459, 17.514], [1.974, 1.562, 19.346], [3.518, 9.098, 17.702], [6.607, 6.614, 12.772], [6.891, 4.743, 15.438], [0.417, 0.59, 16.548], [7.286, 6.336, 11.875], [8.346, 1.419, 15.321], [7.1, 2.598, 11.719], [2.29, 10.286, 18.737], [7.962, 4.308, 15.275], [0.732, 9.944, 16.486], [7.077, 3.447, 12.512], [10.378, 10.086, 13.168], [7.127, 1.746, 10.939], [2.647, 4.049, 13.832]]}, "structure_after_r2SCAN": {"cell_angstrom": [10.5, 10.5, 29.0], "elements": "Si O Si Si Si O O Si O O Si O O O O O Si O Si O O O O Si O Si Si O O O O Si O O O Si Si Si O O O Si Si Si Si O Si O O O O O O Si O O Si O O O O O O O O O Si O O Si O O Hf Hf O O O O Hf O Hf O O O O O O O Hf O O O O Hf Hf O O O Hf Hf O O Hf Hf O O O Hf O O O O O O O Hf Hf O Hf O O O O O O O O Hf O Hf O Hf Hf O O Hf O Hf O Hf O Hf Hf O C C C O C O O O O O O O", "tags": "000101000001100001110101011000110100001110110110101011000011010011101011212221211122111211212222122122212211221122212211112211121211211221221111111111111111", "positions_angstrom": [[4.517, 4.554, 6.475], [3.075, 4.313, 7.168], [4.161, 9.939, 6.492], [9.207, 8.873, 12.987], [8.043, 7.101, 6.557], [4.224, 0.483, 10.527], [4.951, 3.144, 5.818], [3.866, 0.668, 8.973], [1.1, 3.578, 8.835], [8.564, 9.489, 8.923], [5.426, 1.963, 6.835], [10.244, 0.284, 10.691], [10.455, 2.091, 12.714], [9.339, 2.092, 8.563], [1.422, 2.11, 6.727], [8.844, 5.83, 5.961], [1.598, 0.598, 7.308], [7.975, 9.609, 16.341], [3.63, 0.924, 11.97], [8.834, 8.702, 11.412], [9.036, 8.365, 6.619], [4.151, 9.67, 15.837], [6.899, 2.22, 7.401], [0.246, 6.346, 13.296], [2.257, 0.732, 8.786], [3.795, 6.326, 10.495], [9.672, 9.332, 10.184], [7.51, 6.721, 8.055], [4.508, 1.939, 8.189], [8.569, 0.456, 6.666], [2.345, 6.19, 9.644], [1.66, 7.383, 10.593], [5.689, 4.797, 7.582], [3.859, 5.16, 11.631], [2.621, 10.382, 6.272], [6.006, 6.187, 8.354], [9.541, 4.578, 6.676], [8.461, 1.982, 7.182], [7.994, 9.578, 13.752], [5.296, 6.214, 9.84], [0.541, 8.386, 9.929], [9.264, 9.726, 7.456], [3.096, 3.88, 12.25], [7.711, 0.028, 15.032], [1.624, 3.633, 7.282], [2.032, 0.669, 12.008], [0.437, 0.62, 12.135], [5.227, 0.574, 6.02], [6.208, 5.246, 16.074], [0.638, 4.596, 6.417], [1.654, 3.734, 11.522], [5.017, 7.252, 7.633], [3.224, 7.797, 11.071], [4.594, 0.356, 14.812], [9.304, 4.631, 8.31], [4.519, 5.859, 5.484], [5.155, 7.275, 6.006], [0.322, 10.137, 7.501], [9.498, 7.374, 13.535], [4.27, 0.123, 13.22], [6.736, 7.377, 5.623], [3.905, 1.751, 15.241], [4.384, 8.617, 5.585], [4.37, 9.854, 8.131], [7.857, 5.787, 11.161], [9.695, 3.606, 10.752], [0.148, 3.584, 12.057], [8.979, 3.137, 6.16], [6.191, 0.527, 14.942], [10.008, 3.449, 9.195], [3.955, 2.521, 12.036], [0.952, 6.762, 11.908], [4.267, 2.836, 21.922], [2.538, 6.664, 19.359], [9.511, 1.425, 21.437], [4.27, 1.464, 23.397], [2.52, 3.954, 21.62], [0.977, 1.474, 15.52], [0.769, 2.839, 21.918], [7.726, 2.751, 19.893], [6.191, 1.596, 19.238], [3.212, 4.715, 16.48], [6.016, 1.425, 21.436], [4.265, 6.724, 23.368], [10.434, 1.017, 17.381], [1.172, 6.489, 14.603], [7.974, 0.439, 18.945], [2.522, 9.21, 21.608], [6.18, 6.552, 19.306], [4.255, 2.468, 19.742], [7.768, 4.284, 23.441], [7.859, 5.62, 19.017], [4.264, 4.282, 23.442], [0.771, 8.094, 21.888], [6.016, 5.432, 23.006], [9.516, 3.951, 21.626], [5.54, 10.337, 18.383], [4.274, 9.52, 23.426], [9.521, 0.169, 23.014], [4.239, 3.794, 17.956], [6.016, 3.952, 21.63], [0.77, 4.284, 23.435], [7.771, 8.09, 21.893], [2.483, 3.073, 15.499], [0.767, 6.724, 23.36], [6.013, 6.679, 21.414], [2.712, 2.499, 17.641], [9.833, 6.281, 19.087], [6.025, 9.208, 21.611], [2.52, 6.684, 21.41], [1.142, 5.302, 18.735], [10.244, 4.779, 13.091], [7.765, 1.466, 23.398], [0.772, 9.521, 23.426], [0.77, 1.465, 23.388], [9.389, 1.859, 19.184], [4.272, 8.091, 21.89], [7.765, 6.724, 23.369], [9.739, 2.671, 16.056], [4.183, 7.933, 19.742], [4.396, 5.38, 19.14], [9.147, 3.204, 17.794], [9.512, 6.68, 21.411], [7.774, 9.521, 23.432], [7.675, 8.09, 19.695], [0.663, 4.089, 15.907], [0.766, 7.662, 19.78], [2.519, 5.432, 22.999], [5.9, 2.82, 17.726], [7.765, 2.838, 21.923], [0.758, 2.341, 19.805], [7.226, 9.266, 18.09], [9.518, 5.432, 23.001], [10.072, 6.712, 17.222], [5.837, 7.782, 17.721], [6.023, 0.17, 23.015], [2.524, 1.427, 21.435], [1.293, 5.992, 16.487], [9.52, 9.209, 21.609], [2.523, 0.17, 23.012], [2.666, 7.353, 17.454], [2.484, 1.444, 19.294], [3.988, 8.97, 17.671], [6.57, 6.429, 12.983], [7.212, 4.788, 15.741], [0.726, 0.484, 16.418], [7.211, 6.108, 12.068], [8.607, 1.371, 15.102], [7.062, 2.394, 12.253], [2.747, 10.173, 18.658], [8.23, 4.347, 15.377], [1.092, 9.855, 16.344], [7.007, 3.338, 12.932], [10.494, 9.888, 13.103], [7.124, 1.455, 11.578], [2.756, 4.001, 13.81]]}, "run_times": ["melt and quench of 2 cells with the learned potential PET-MAD, 64 runs (156 atoms): 2,138 to 4,787 s each on 4 vCPUs (AMD EPYC, Intel Xeon).", "r²SCAN relaxation, 121 runs (156 atoms): 128 to 679 s each on 16 vCPUs (AMD EPYC, Intel Xeon).", "HSE06 single point, 3 runs (156 atoms): 426 to 552 s each on 16 vCPUs (AMD EPYC)."]}